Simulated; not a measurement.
{"formula": "V2O5", "space_group": "C2/m", "property": "surface energy and band edges", "of": {"face": "(3 1 1)", "termination": "half a plane of O, with V at 0.81 Å, half a plane of O at 1.94 Å and O at 2.04 Å beneath it as cut"}, "method": {"name": "r²SCAN+rVV10 on a slab, with HSE06 for the band edges that are marked so", "program": "dft", "known_error": "In our tests on ten faces, ionisation energies were on average 0.4 eV off in HSE06 and 0.8 in r²SCAN, and up to 1.1 and 1.7 too low (MgO), and seven faces' affinities 0.3 and 0.4 eV off on average, and up to 0.9 and 1.2; the surface energy is untested."}, "notes": ["The cut isn't flat, but goes round some atoms.", "The cut breaks 10.2 V–O (1.87 to 2.02 Å) bonds per nm², for the two new faces together.", "The slab is bare and stoichiometric. A learned potential (PET-OMat) chose its cut and starting positions, from which r²SCAN+rVV10 relaxed it, with its middle held. A reconstruction may have been missed.", "The remaining notes are on the crystal's structure and ground state.", "The gap in r²SCAN+rVV10 is typically 20 to 30% too narrow, by our tests."], "caution": "Some of these results are doubtful; see the notes after them.", "structure": {"cell": {"a": 11.509, "b": 3.539, "c": 4.241, "beta": 90.38}, "sites": [["V", "4i", 0.1483, 0, 0.1091], ["O", "2a", 0, 0, 0], ["O", "4i", 0.1467, 0, 0.4811], ["O", "4i", 0.3186, 0, 0.9988]], "relaxed_in": "r²SCAN+rVV10", "starting_structure": "a calculated one from the Materials Project", "slab": {"atoms": 56, "thickness_A": 17.7, "surface_cell": {"a": 5.52, "b": 7.39, "gamma": 106.9}}}, "values": {"surface_energy_J_per_m2": 0.52, "ionisation_energy_eV": 8.53, "electron_affinity_eV": 6.62, "ionisation_energy_hse06_eV": 9.32, "electron_affinity_hse06_eV": 6.18, "gap_at_face_eV": 1.91, "tensile_surface_stress_averaged_over_directions_N_per_m": 0.2, "outer_atoms_move_out_from_slab_middle_A": {"O": 0.12}}, "measured": ["Measured on V2O5 (Pmmn): electron affinity 6.46 eV."], "ground_state": {"method": "r²SCAN+rVV10", "program": "dft", "energy_above_hull_meV_per_atom": 15, "magnetic_order": "none"}, "notes_on_the_results": {"notes": ["Relaxing moves O atoms by up to 2.1 Å, so the values are of a face that has rearranged, and may no longer end as it was cut.", "The remaining notes are on the crystal's structure and ground state.", "The crystal's relaxation began in space group P-1 with 14 atoms in the primitive cell, and ended within 0.03 Å of the higher symmetry of space group C2/m.", "The crystal lies 15 meV per atom above another structure of this formula, one from our own calculations in space group P4/n."]}, "run_times": {"this_property": ["The learned potential PET-OMat, first guess at the structure, which DFT may not use (7 atoms): 9 s on 4 vCPUs (Intel Xeon).", "The learned potential PET-OMat, screening and relaxations of candidate slabs, 2 runs (at most 128 atoms): 2.4 min (1 face) and 3.4 min (14 faces) on 16 vCPUs (Intel Xeon).", "r²SCAN+rVV10 relaxation in a fixed cell, 4 runs (cell with vacuum): from 12 s (28 atoms, 15 k-points, 5 steps) to 29 s (35 atoms, 9 k-points, 10 steps) on 16 vCPUs, summing to 82 s.", "r²SCAN+rVV10 single point, 4 runs: from 5 s (7 atoms, 6×6×6 k-mesh) to 27 s (28 atoms, 36 k-points, cell with vacuum) on 4 vCPUs, summing to 52 s.", "r²SCAN+rVV10 single point, 4 runs (cell with vacuum): from 8 s (35 atoms, 6 k-points) to 21 s (56 atoms, 12 k-points) on 16 vCPUs (AMD EPYC), summing to 57 s.", "r²SCAN+rVV10 single point with band energies, 2 runs (cell with vacuum): 28 s (42 atoms, 36 k-points, bands at 31 k-points) and 37 s (56 atoms, 12 k-points, bands at 29 k-points) on 16 vCPUs (AMD EPYC).", "r²SCAN+rVV10 single point with band energies, 2 runs (7 atoms, bands at 1 k-point): 3 s (72 k-points) and 4 s (120 k-points) on 4 vCPUs (AMD EPYC).", "HSE06 single point with band energies (7 atoms, 120 k-points, bands at 3 k-points): 12 s on 16 vCPUs (AMD EPYC).", "HSE06 single point, 2 runs (cell with vacuum): 2.3 min (28 atoms, 8 k-points) and 5.3 min (35 atoms, 6 k-points) on 16 vCPUs (AMD EPYC).", "Together these used 4.6 vCPU-hours.", "These runs were for 2 cuts of its faces together."]}}